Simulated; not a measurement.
{"formula": "CaLa2Y2", "space_group": "R-3m", "property": "a calculation that gave no result", "of": {"calculation": "the spins' linear response", "settings": {"transition": "Néel", "functional": "r2SCAN"}}, "method": {"name": "the spins' linear response, for the crystal as relaxed in r²SCAN", "program": "dft"}, "notes": ["The remaining notes are on the crystal's structure and ground state.", "r²SCAN can give a metal moments that are too large, or that the real one lacks, and can choose the wrong order."], "structure": {"cell": {"a": 3.732, "c": 46.362}, "sites": [["Ca", "3a", 0, 0, 0], ["La", "6c", 0, 0, 0.4041], ["Y", "6c", 0, 0, 0.1984]], "relaxed_in": "r²SCAN", "starting_structure": "a calculated one from the Alexandria database"}, "ground_state": {"method": "r²SCAN", "program": "dft", "energy_above_hull_meV_per_atom": 27, "magnetic_order": "antiferromagnetic"}, "notes_on_the_results": {"notes": ["The calculation in r²SCAN gave no ordering temperature. The response couldn't be completed, as happens where a moment dies on the finer mesh or the state is unstable, so there are no values."]}, "run_times": {"this_calculation": ["r²SCAN single point (5 atoms, 100 k-points, spin-polarised, light settings): 22 s on 4 vCPUs (AMD EPYC).", "r²SCAN single point with exchange couplings, stopped by an error (5 atoms, 675 k-points, spin-polarised): 1.8 min on 16 vCPUs (AMD EPYC).", "Together these used 30 vCPU-minutes."]}}